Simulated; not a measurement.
{"formula": "Bi2CdS4", "space_group": "C2/m", "property": "relaxed structure and ground state", "method": {"name": "HSEsol", "program": "dft", "in_general": "The crystal is relaxed with density functional theory in a plane-wave PAW code, using HSEsol, a hybrid of PBEsol with a quarter of exact exchange at short range, with spin. DFT starts from a learned potential's guess (PET-MAD or PET-OMat) where that lies near the starting structure, and from the starting structure too where the guess goes far. A few collinear magnetic orders are tried wherever a moment survives, and the relaxation keeps the starting symmetry unless such an order lowers it. All this is at 0 K, for perfectly ordered crystals, without zero-point energy, spin–orbit coupling, a Hubbard U or long-range dispersion forces. Here r²SCAN relaxes each crystal first and searches its magnetic orders. HSEsol then relaxes it again on a coarser k-mesh, and its energy is corrected to the usual mesh by the change that r²SCAN shows between the two. In HSE06, where we tested it, that leaves an error of about 2 meV per atom in an insulator, and up to 20 in a metal. Where both functionals give a crystal no moments and a gap of over 0.15 eV, and r²SCAN shows that the coarser mesh displaces its structure, that is corrected in the same way.", "caveats": ["Spin–orbit coupling, which is left out, may narrow this gap. In our tests on 266 insulators with bismuth, pooled over methods from PBE and r²SCAN to hybrids and G₀W₀, it took 0.45 eV off the gap in the median, and up to 1.7.", "HSEsol keeps HSE06's screening length, which HSE06's authors chose partly by its agreement with 13 solids' measured band gaps, and this crystal may have been among them."]}, "structure": {"cell": {"a": 12.988, "b": 3.946, "c": 14.64, "beta": 115.67}, "sites": [["Bi", "4i", 0.2182, 0, 0.3686], ["Bi", "4i", 0.3479, 0, 0.1389], ["Cd", "2a", 0, 0, 0], ["Cd", "2c", 0, 0, 0.5], ["S", "4i", 0.0024, 0, 0.1748], ["S", "4i", 0.1734, 0, 0.6806], ["S", "4i", 0.3353, 0, 0.9577], ["S", "4i", 0.389, 0, 0.5521]], "relaxed_in": "HSEsol", "starting_structure": "a calculated one from the Open Quantum Materials Database", "before_relaxation": {"space_group": "C2/m", "cell": {"a": 13.383, "b": 4.022, "c": 14.665, "beta": 116.51}, "sites": [["Bi", "4i", 0.2178, 0, 0.3686], ["Bi", "4i", 0.3482, 0, 0.1395], ["Cd", "2a", 0, 0, 0], ["Cd", "2c", 0, 0, 0.5], ["S", "4i", 0.0026, 0, 0.1753], ["S", "4i", 0.1722, 0, 0.6798], ["S", "4i", 0.332, 0, 0.9537], ["S", "4i", 0.389, 0, 0.5576]]}}, "values": {"volume_Å3_per_atom": 24.15, "density_g_per_cm3": 6.47, "formation_energy_eV_per_atom": -0.475, "band_gap_eV": 1.98, "least_direct_gap_eV": 2.16, "magnetic_order": "none"}, "notes_on_the_results": {"notes": ["Relaxed Bi₂CdS₄: space group C2/m, 14 atoms in the primitive cell, 24.15 Å³ per atom, 6.47 g/cm³", "Neighbours: Bi1 has 6 S at 2.64 to 3.00 Å [BiS₆ octahedron, uneven bonds, angles 85 to 97°]. Bi2 has 7 S (5 at 2.59 to 2.94 and 2 at 3.40 Å). Cd1 and Cd2 have 6 S at 2.54 to 2.78 Å [CdS₆ octahedron, angles 84 to 96°]. S1 has 1 Cd at 2.54 Å and 3 Bi (2 at 2.70 and 1 at 3.00 Å). S2 has 1 Cd at 2.63 Å and 4 Bi (2 at 2.70 and 2 at 3.40 Å). S3 has 3 Bi (1 at 2.59 and 2 at 2.94 Å) and 2 Cd at 2.78 Å. S4 has 3 Bi (1 at 2.64 and 2 at 2.93 Å) and 2 Cd at 2.74 Å. The shortest Bi–Cd distance is 3.86 Å, Bi–Bi 3.95 Å and Cd–Cd 3.95 Å.", "Formation energy: −0.475 eV per atom, from rhombohedral Bi (space group R-3m), hcp Cd (space group P6_3/mmc) and orthorhombic S₈ (space group Fddd).", "Magnetism: no moments.", "r²SCAN had relaxed the crystal to 25.15 Å³ per atom.", "Band gap (HSEsol): 1.98 eV, indirect, from a point near k = (0, 0.15, 0.48) to a point near k = (0.67, 0, 0). The least direct gap is 2.16 eV, at a point near k = (0.66, 0, −0.03). Spin–orbit coupling, which is left out, may narrow this gap. In our tests on 266 insulators with bismuth, pooled over methods from PBE and r²SCAN to hybrids and G₀W₀, it took 0.45 eV off the gap in the median, and up to 1.7. On this structure r²SCAN's gap is 1.73 eV, and its least direct gap is 1.90 eV. Here k is in the reciprocal axes of the conventional cell."]}, "run_times": {"this_calculation": ["The learned potential PET-MAD, first guess at the structure, which DFT may not use (14 atoms): 14 s on 4 vCPUs (AMD EPYC).", "r²SCAN single point, 2 runs (14 atoms): 5 s (25 k-points) and 20 s (36 k-points, spin-polarised) on 4 vCPUs.", "r²SCAN single point (14 atoms, 144 k-points): 22 s on 16 vCPUs (Intel Xeon).", "r²SCAN relaxation, 2 runs (14 atoms): 10 s (144 k-points, 2 steps) and 14 s (36 k-points, 7 steps) on 16 vCPUs.", "HSEsol relaxation (14 atoms, 25 k-points, 8 steps): 7.2 min on 16 vCPUs (AMD EPYC).", "r²SCAN single point with band energies, 2 runs (14 atoms, 36 k-points): 5 s (bands at 43 k-points) and 29 s (bands at 100 k-points) on 16 vCPUs.", "r²SCAN single point with band energies, 2 runs (14 atoms, 36 k-points): 7 s (bands at 15 k-points) and 9 s (bands at 25 k-points) on 4 vCPUs (AMD EPYC).", "HSEsol single point with band energies (14 atoms, 36 k-points, bands at 11 k-points): 2.6 min on 16 vCPUs (AMD EPYC).", "Together these used 3.0 vCPU-hours."]}}